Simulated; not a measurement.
{"formula": "FeAuI4", "space_group": "I-4", "property": "magnetic ground state among collinear orders", "method": {"name": "r²SCAN+U+rVV10 (U = 2.5 eV on Fe)", "program": "dft", "known_error": "On oxides and halides with a U in our tests, it told rightly whether a magnet has a net moment or is an antiferromagnet in 158 of 184, missed measured ordered moments by 0.3 μB on average, and gave an order to 10 of 11 that really have none. Its competing phases and elements may have used any of our builds. Put on one zero, their energies agreed within 0.13 meV per atom in nine of ten, but about one magnetic run in fifty ended in another state."}, "notes": ["The moments are spins alone, and a site's is that within a sphere whose radius is about 0.4 of its atom's shortest bond.", "The values with spin–orbit coupling rest on a further run, with no atom moved and the spins started along c. All the others leave it out.", "In our tests on five chlorides and bromides, the gap in r²SCAN with a U was up to 1.5 eV too narrow.", "With spin–orbit coupling a gap in r²SCAN+U+rVV10 is usually too narrow, so it needn't be nearer the real one than the gap without."], "caution": "Some of these results are doubtful; see the notes after them.", "structure": {"cell": {"a": 6.129, "c": 11.67}, "sites": [["Fe", "2a", 0, 0, 0], ["Au", "2c", 0, 0.5, 0.25], ["I", "8g", 0.2287, 0.2643, 0.8784]], "relaxed_in": "r²SCAN+U+rVV10 (U = 2.5 eV on Fe)", "starting_structure": "a calculated one, made by putting other elements into a structure from the Materials Project or the Crystallography Open Database and relaxing it with the learned potential PET-OMat"}, "values": {"magnetic_order": "antiferromagnetic", "kind_of_order_is_decided_in_this_method": true, "net_moment_μB_per_formula_unit": 0.0, "site_moments_μB": {"Fe": [3.78, -3.78], "I": [0.1, -0.1]}, "with_spin_orbit": {"sizes_of_spin_moments_μB": {"Fe": 3.76}}, "without_it_on_the_same_k_points": {"sizes_of_spin_moments_μB": {"Fe": 3.78}}, "list_of_orders": [{"order": "the ground state's order (spins opposed in none of the Fe–Fe pairs at 6.15 Å and all at 7.26 Å)", "energy_meV_per_magnetic_atom": -30}, {"order": "spins opposed in half of the Fe–Fe pairs at 6.15 Å and half at 7.26 Å", "energy_meV_per_magnetic_atom": -25}, {"order": "spins opposed in all of the Fe–Fe pairs at 6.15 Å and half at 7.26 Å", "energy_meV_per_magnetic_atom": -22}, {"order": "parallel spins", "energy_meV_per_magnetic_atom": 0}]}, "ground_state": {"method": "r²SCAN+U+rVV10", "program": "dft", "energy_above_hull_meV_per_atom": 104}, "notes_on_the_results": {"notes": ["By their coarse meshes of k-points, the list's energies can be several meV off.", "Spins are parallel out to 6.13 Å, and opposed in all of the Fe–Fe pairs at 7.27 Å and in none at 8.67 Å. The spins form alternating (001) layers, 5.8 Å apart. With its spins parallel, the net moment is 5.00 μB per formula unit, which counts the spin outside the spheres too.", "This is the lowest state found from five collinear starts. The list's distances and energies, per Fe, are from rougher runs with fewer k-points, on the structure relaxed from parallel spins. With the two compared states relaxed and with the full k-points, this state lies 30 meV per Fe below parallel spins. The list leaves out the state without moments, which lies at +3280."]}}